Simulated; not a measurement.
{"formula": "Fr2PuF6", "space_group": "P-3m1", "property": "relaxed structure and formation energy", "method": {"name": "r²SCAN", "program": "dft", "known_error": "On compounds of Pa to Cm in our tests, with or without rVV10, it missed over 50 measured formation enthalpies by 0.07 to 0.08 eV per atom and 147 volumes by 2.2% on average."}, "notes": ["DFT took every step of the relaxation. No distortion of lower symmetry was looked for, except any that an order of spins or orbitals brings, so the crystal may be unstable against one.", "The values with spin–orbit coupling rest on a further run, with no atom moved and the spins started along c. All the others leave it out. With Pa to Cm we haven't tested the coupling's effect on the formation energy against measurement, and it can differ much between functionals and between programs.", "The hull is built from a list of measured and predicted phases of these elements, in the same method. Most of those were relaxed by a learned potential and then loosely by DFT, which in a few left the potential's cell as it was.", "The density takes Pu's mass number as 244.", "Our list of phases has no other structure of this formula, so none was compared.", "Nearly all the compounds of Fr from which the hull is built are copies of like elements' compounds, so a missing competing phase is likelier than usual.", "A partly filled 5f shell has several states in r²SCAN, and a calculation can end in one that is up to 0.1 eV per atom above the lowest, with another gap and another ranking of the magnetic orders.", "The moments on plutonium are the spins alone, without the orbital moment, which opposes the spin and is usually as large or larger. The real moments on plutonium, and their order, may be quite different, or they may vanish.", "Francium and plutonium have no stable isotopes, so this crystal is radioactive.", "With spin–orbit coupling a gap in r²SCAN is usually too narrow, so it needn't be nearer the real one than the gap without.", "r²SCAN can choose the wrong magnetic order, or give one to a crystal that really has none."], "caution": "Some of these results are doubtful; see the notes after them.", "values": {"formation_energy_eV_per_atom": -3.516, "energy_above_hull_meV_per_atom": 0, "band_gap_eV": 1.59, "gap_is_direct": true, "least_direct_gap_eV": 1.59, "density_g_per_cm3": 6.8, "volume_Å3_per_atom": 21.82, "magnetic_order": "ferromagnetic", "kind_of_order_is_decided_in_this_method": false, "net_moment_μB_per_formula_unit": 4.0, "formation_energy_with_spin_orbit_eV_per_atom": -3.529, "band_gap_with_spin_orbit_eV": 1.29, "dimensions_of_bonding": 3, "is_polar": false, "nearest_neighbours_Å": {"Pu–F": 2.16, "Fr–F": 3.14}, "neighbours": {"Fr": "12 F (3 at 3.14, 3 at 3.33 and 6 at 3.38 Å) [FrF₁₂ anticuboctahedron]", "Pu": "6 F at 2.16 Å [PuF₆ octahedron, angles 85 to 95°]", "F": "1 Pu at 2.16 Å and 4 Fr (1 at 3.14, 1 at 3.33 and 2 at 3.38 Å)"}, "lowest_mixture_of_other_formulas": [{"formula": "Fr3PuF7", "space_group": "Cm", "share_of_atoms": 0.764, "formation_energy_eV_per_atom": -3.382, "structure_is_by_analogy": true}, {"formula": "FrPu3F13", "space_group": "Pmc2_1", "share_of_atoms": 0.236, "formation_energy_eV_per_atom": -3.83, "structure_is_by_analogy": true}], "energy_above_that_mixture_meV_per_atom": -29}, "structure": {"cell": {"a": 6.728, "c": 5.009}, "sites": [["Fr", "2d", "1/3", "2/3", 0.2969], ["Pu", "1a", 0, 0, 0], ["F", "6i", 0.1574, 0.8426, 0.7722]], "relaxed_in": "r²SCAN", "before_relaxation": {"source": "a guess, made by putting other elements into another crystal's structure, with its cell estimated from like compounds, by learned potentials and a fit to DFT's volumes", "space_group": "P-3m1", "cell": {"a": 6.66, "c": 5.017}, "sites": [["Fr", "2d", "1/3", "2/3", 0.297], ["Pu", "1a", 0, 0, 0], ["F", "6i", 0.1613, 0.8387, 0.7693]]}}, "notes_on_the_results": {"notes": ["The formation energy is relative to bcc Fr (a calculated form, as the solid has never been made), distorted δ-Pu (not its usual form, antiferromagnetic in r²SCAN, unlike the real metal) and F₂ molecules.", "The relaxed crystal is itself among the listed phases, one built by analogy with a form of Cs₂PuF₆.", "The magnetic order is undecided, since the lowest states are too close to rank with confidence.", "A distortion to a lower symmetry strains the crystal by up to 0.4% and shifts atoms by up to 0.04 Å, which is averaged out in the structure that is given.", "The band gap is direct, at M. Both edges of the gap belong to the majority spin. The valence bands are as high at Γ, to within 0.01 eV. r²SCAN puts the filled 5f levels of plutonium too high and the empty ones too low, so the real gap may be much wider than r²SCAN's, as it was by 1.5 to 2 eV in our tests of three dioxides.", "A run with spin–orbit coupling can settle in several states, so it was started both afresh and from the saved density of a run without the coupling. The start from the density gives the values with the coupling, since it ended 53 meV per Pu atom below the fresh start, which had a gap of 1.62 eV. These starts can't rule out a still lower state. Each run that read the density was on the DFT code, and its time includes a repeat of the run that saved it."]}, "run_times": {"relaxation_and_ground_state": ["r²SCAN single point, 8 runs (spin-polarised): from 11 s (9 atoms, 72 k-points, light settings) to 2.2 min (18 atoms, 36 k-points, light settings) on 4 vCPUs, summing to 6.4 min.", "r²SCAN single point, 3 runs (spin-polarised): from 21 s (9 atoms, 192 k-points) to 76 s (18 atoms, 96 k-points) on 16 vCPUs, summing to 2.5 min.", "r²SCAN relaxation (9 atoms, 60 k-points, spin-polarised, 6 steps): 2.7 min on 4 vCPUs (Intel Xeon).", "r²SCAN relaxation (18 atoms, 24 k-points, spin-polarised, 7 steps): 75 s on 16 vCPUs (AMD EPYC).", "r²SCAN single point with band energies, 2 runs (9 atoms, 192 k-points, spin-polarised): 22 s (bands at 58 k-points) and 56 s (bands at 97 k-points) on 16 vCPUs.", "r²SCAN single point with band energies (9 atoms, 30 k-points, bands at 15 k-points, spin-polarised): 21 s on 4 vCPUs (AMD EPYC).", "r²SCAN+SOC single point with band energies (9 atoms, 30 k-points, bands at 15 k-points): 2.1 min on 16 vCPUs (Intel Xeon).", "r²SCAN+SOC single point with band energies, 2 runs (9 atoms, 30 k-points): 3.1 min (bands at 15 k-points) and 15 min (with a search for the band edges over many further k-points) on 4 vCPUs (Intel Xeon).", "Together these used 3.8 vCPU-hours."]}}